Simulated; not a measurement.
{"formula": "K2CuCl3", "space_group": "Pnma", "property": "band gap", "method": {"name": "HSE06, without phonons or spin–orbit coupling, but for the values that name the coupling", "program": "dft", "known_error": "In our tests on ten ionic halides to which it gave 4 to 6 eV, HSE06 was 1.1 to 2.6 eV narrower than the measured band gap."}, "structure": {"cell": {"a": 11.866, "b": 4.058, "c": 12.431}, "sites": [["K", "4c", 0.0133, 0.25, 0.1746], ["K", "4c", 0.174, 0.25, 0.5189], ["Cu", "4c", 0.2546, 0.25, 0.8014], ["Cl", "4c", 0.1346, 0.25, 0.9484], ["Cl", "4c", 0.2769, 0.25, 0.2107], ["Cl", "4c", 0.4405, 0.25, 0.8604]], "relaxed_in": "r²SCAN+rVV10", "starting_structure": "a calculated one from the Materials Project"}, "values": {"band_gap_eV": 4.07, "gap_type": "direct", "valence_top_at": "Γ", "conduction_bottom_at": "Γ", "least_direct_gap_eV": 4.07, "band_gap_with_spin_orbit_eV": 4.01}, "ground_state": {"method": "r²SCAN+rVV10", "program": "dft", "energy_above_hull_meV_per_atom": 0, "band_gap_eV": 2.62, "magnetic_order": "none"}, "notes_on_the_results": {"notes": ["The gap with spin–orbit coupling is HSE06's, less the 0.06 eV that the coupling takes from the gap in r²SCAN on this structure."]}, "run_times": {"this_property": ["HSE06 single point with band energies (24 atoms, 24 k-points, bands at 5 k-points): 54 s on 32 vCPUs (AMD EPYC).", "r²SCAN single point (24 atoms, 20 k-points): 18 s on 4 vCPUs (AMD EPYC).", "r²SCAN single point (24 atoms, 84 k-points): 14 s on 16 vCPUs (AMD EPYC).", "r²SCAN single point with band energies, 2 runs (24 atoms, 20 k-points): 12 s (bands at 12 k-points) and 18 s (bands at 55 k-points) on 16 vCPUs (AMD EPYC).", "r²SCAN+SOC single point with band energies (24 atoms, 20 k-points, with a search for the band edges over many further k-points): 36 s on 16 vCPUs (AMD EPYC).", "Together these used 51 vCPU-minutes.", "Of these, the runs added for a study of the band edges with spin–orbit coupling (methods run: r²SCAN, r²SCAN+SOC) used 23 vCPU-minutes.", "A calculation may also rest on runs that weren't added for it."]}}